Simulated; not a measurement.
{"formula": "La3Pd4Zn2", "space_group": "C2/m", "property": "plasma frequency and Fermi velocity", "method": {"name": "r²SCAN", "program": "The DFT code and BoltzTraP2 26.3.1", "known_error": "In our tests on 28 metals, its plasma frequencies missed the measured ones by 13% in the median and were mostly too high, most of all in the magnets Fe and FeSn, at 1.7 and 2.6 times the measured."}, "notes": ["BoltzTraP2 interpolated the bands from 2186 irreducible k-points. The sums over the Fermi surface are at 300 K, without spin–orbit coupling. The plasma frequency is Drude's, unscreened. All electrons are taken to have one mean free path λ, which isn't calculated. Correlations that make electrons heavier are left out."], "values": {"plasma_frequency_eV": 3.36, "rms_fermi_velocity_1e5_m_per_s": 3.88, "resistivity_times_mean_free_path_1e-16_ohm_m2": 18.4, "lowest_plasma_frequency_eV": 2.9, "highest_plasma_frequency_eV": 3.74, "resistivity_times_mean_free_path_along_best_axis_1e-16_ohm_m2": 15.4, "resistivity_times_mean_free_path_along_worst_axis_1e-16_ohm_m2": 24.8}, "structure": {"cell": {"a": 11.415, "b": 4.324, "c": 8.818, "beta": 113.56}, "sites": [["La", "2a", 0, 0, 0], ["La", "4i", 0.3553, 0, 0.311], ["Pd", "4i", 0.0817, 0, 0.4121], ["Pd", "4i", 0.2911, 0, 0.9312], ["Zn", "4i", 0.3461, 0, 0.6759]], "relaxed_in": "r²SCAN", "starting_structure": "a calculated one from the Alexandria database"}, "ground_state": {"method": "r²SCAN", "program": "dft", "energy_above_hull_meV_per_atom": 11, "magnetic_order": "none"}, "notes_on_the_results": {"notes": ["The plasma frequency is 3.74 eV along b, 3.38 at 9° from [10−1] and 2.90 at 7° from [101], with a root mean square of 3.36. On their own k-mesh, these sums have 0.63 states per eV and atom at the Fermi level.", "The resistivity times λ is 15.4 × 10⁻¹⁶ Ω m² along b, 17.4 at 11° from [10−1] and 24.8 at 5° from [101], with a harmonic mean of 18.4."]}, "run_times": {"this_property": ["r²SCAN single point with band energies, 8 runs (9 atoms, 240 k-points): from 13 s (bands at 125 k-points) to 39 s (bands at 1,093 k-points) on 16 vCPUs (AMD EPYC), summing to 3.3 min.", "BoltzTraP2, band interpolation and Boltzmann transport, 4 runs (9 atoms, 6 bands): from 3 s (125 irreducible k-points) to 19 s (2,186 irreducible k-points) on 4 vCPUs, summing to 31 s.", "Together these used 55 vCPU-minutes."]}}